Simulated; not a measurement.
{"formula": "K2LiRhH6", "space_group": "P-3m1", "property": "orbital make-up of the electronic states", "method": {"name": "r²SCAN, with Löwdin's projections of the states", "program": "our DFT code", "known_error": "In our tests on 61 crystals, our DFT code and VASP agreed within 0.05 eV on a centre and 1 point on a share nine times in ten, but another choice of orbitals often changes a share by 10 to 60% of itself, and typically moves a centre by 0.1 eV, or by 0.3 for an early metal's d and 0.7 for a metal's p."}, "notes": ["Our DFT code projects the states on free atoms' orbitals, made orthogonal by Löwdin's method, and our own script averages over energy, so counts and shares are approximate.", "A shell's centre is the mean energy of the middle 80% of its filled states, over all its element's atoms, and its marks are the means around their 10% and 90% points. Its count includes its share of the bonds, so a formally empty shell has one too.", "Energies are from the valence-band top, and states are counted down to −12 eV, or −17 for K 3p. A shell may have gaps between its marks, so its centre is a mean and needn't be a level. Weight in a distant band can pull a mark far out, and the centre too.", "The shares of the highest filled and the lowest empty state are means over any states that are degenerate with them. Those within 0.3 eV can differ, since a flatter band nearby can outweigh that state.", "The rest of the states lies in shells that aren't named, such as most elements' outer s, or in no orbital, as between the atoms. At the lowest empty state it is so large that the named shells are a poor description. Most metals' empty p shells aren't projected on, so their neighbours' counts and shares take in part of that weight.", "The remaining notes are on the crystal's structure and ground state.", "The gap in r²SCAN is typically 20 to 30% too narrow, by our tests."], "structure": {"cell": {"a": 5.719, "c": 4.891}, "sites": [["K", "2d", "1/3", "2/3", 0.2824], ["Li", "1a", 0, 0, 0], ["Rh", "1b", 0, 0, 0.5], ["H", "6i", 0.1368, 0.8632, 0.6995]], "relaxed_in": "r²SCAN", "starting_structure": "a calculated one, made by putting other elements into a structure from the Materials Project or the Crystallography Open Database and relaxing it with the learned potential PET-OMat"}, "values": {"filled_shells": {"K 3p": {"electrons_per_atom": 6.0, "centre_eV": -12.46, "lower_mark_eV": -12.6, "upper_mark_eV": -12.4}, "Rh 4d": {"electrons_per_atom": 8.4, "centre_eV": -0.94, "lower_mark_eV": -3.4, "upper_mark_eV": 0.0}, "H 1s": {"electrons_per_atom": 1.3, "centre_eV": -1.79, "lower_mark_eV": -4.0, "upper_mark_eV": -0.6}}, "shares_within_0.3_eV_of_the_valence_band_top_percent": {"Rh 4d": 97, "H 1s": 2, "the rest": 2}, "shares_within_0.3_eV_of_the_conduction_band_bottom_percent": {"H 1s": 34, "Rh 4d": 27, "the rest": 39}, "shares_of_the_highest_filled_state_percent": {"Rh 4d": 99, "the rest": 1}, "shares_of_the_lowest_empty_state_percent": {"H 1s": 31, "Rh 4d": 28, "the rest": 42}}, "ground_state": {"method": "r²SCAN", "program": "our DFT code", "energy_above_hull_meV_per_atom": 0, "magnetic_order": "none"}, "notes_on_the_results": {"notes": ["The highest energy at which K 3p holds most of the states is −12.32 eV, and the next band begins 7.60 eV above that."]}, "run_times": {"this_property": ["Our DFT code, r²SCAN single point with density of states (10 atoms, 5×5×5 k-mesh, 1,452-point k-mesh for the density of states): 8 s on 16 vCPUs (AMD EPYC)."]}}